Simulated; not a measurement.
{"formula": "La2Co5Si4", "space_group": "Fmmm", "property": "electric field gradients and quadrupole couplings", "method": {"name": "r²SCAN", "program": "dft", "known_error": "In our tests on 74 crystals, none a known magnet or with a U, 83 quadrupole couplings lay typically 10% from the measured ones, but small ones can be far off, and in four salts with nearly degenerate d orbitals Fe's Mössbauer splittings were mostly 1.6 to 3 times too large."}, "notes": ["The gradients are for atoms at rest. Vzz is the tensor's principal value of largest size. A coupling is the size of eQVzz/h, for the isotope's tabulated quadrupole moment Q (Stone, IAEA, INDC(NDS)-0833, 2021). A site's number counts its element's sites in the structure's order.", "The gradients are those of the magnetic state, whose order, uneven filling of the orbitals or slight distortion can give a site a gradient or an asymmetry that the structure's symmetry forbids. Where it makes a site's atoms differ, the largest is given. An NQR line leaves out the hyperfine field of that order, which would split it.", "The remaining notes are on the crystal's structure and ground state.", "r²SCAN puts the magnetic metals Cr, Fe and Co too low in energy beside many of their compounds, so one that has been made can seem unstable, most of all where that element is among its competing phases.", "r²SCAN can give a metal moments that are too large, or that the real one lacks, and can choose the wrong order."], "caution": "Some of these results are doubtful; see the notes after them.", "structure": {"cell": {"a": 5.645, "b": 9.94, "c": 12.281}, "sites": [["La", "8i", 0, 0, 0.3652], ["Co", "4a", 0, 0, 0], ["Co", "8e", 0.25, 0.25, 0], ["Co", "8f", 0.25, 0.25, 0.25], ["Si", "16m", 0, 0.157, 0.1298]], "relaxed_in": "r²SCAN", "starting_structure": "a calculated one from the Alexandria database"}, "values": {"sites": {"La": {"Vzz_1e21_V_per_m2": 20.5, "asymmetry": 0.33, "isotope": "139La", "quadrupole_coupling_size_MHz": 102, "highest_NQR_line_MHz": 21.6}, "Co1": {"Vzz_1e21_V_per_m2": 2.0, "asymmetry": 0.25, "Vzz_axis": "along b", "isotope": "59Co", "quadrupole_coupling_size_MHz": 20.3, "highest_NQR_line_MHz": 4.33}, "Co2": {"Vzz_1e21_V_per_m2": -4.25, "asymmetry": 0.74, "Vzz_axis": "at 78° to its shortest bond (to Si)", "isotope": "59Co", "quadrupole_coupling_size_MHz": 43.1, "highest_NQR_line_MHz": 8.71}, "Co3": {"Vzz_1e21_V_per_m2": -4.47, "asymmetry": 0.47, "Vzz_axis": "along b", "isotope": "59Co", "quadrupole_coupling_size_MHz": 45.4, "highest_NQR_line_MHz": 9.51}, "Si": {"Vzz_1e21_V_per_m2": 3.27, "asymmetry": 0.49}}}, "ground_state": {"method": "r²SCAN", "program": "dft", "energy_above_hull_meV_per_atom": 63, "magnetic_order": "ferromagnetic"}, "notes_on_the_results": {"notes": ["By Löwdin's projections, Co1's d orbitals hold 8.01 electrons, and dxy + dx²−y² − (dxz + dyz)/2 − dz² is +0.10, with z along the axis of Vzz; Co2's d orbitals hold 7.93 electrons, and dxy + dx²−y² − (dxz + dyz)/2 − dz² is −0.21, with z along the axis of Vzz; Co3's d orbitals hold 8.00 electrons, and dxy + dx²−y² − (dxz + dyz)/2 − dz² is −0.24, with z along the axis of Vzz. These counts move charge from anions to cations, so they compare only between sites with like neighbours, and to about 0.03 electron. A positive imbalance makes Vzz more positive, but uneven p orbitals, which aren't counted, often outweigh it.", "At La and Si, a coarser mesh of k-points may change the gradient by up to a quarter, or by 0.04 × 10²¹ V/m² where it is small."]}, "run_times": {"this_property": ["r²SCAN single point with electric field gradients, 2 runs (11 atoms, spin-polarised): 29 s (500 k-points) and 74 s (11×11×11 k-mesh) on 16 vCPUs (AMD EPYC).", "r²SCAN single point (11 atoms, 640 k-points, spin-polarised): 50 s on 16 vCPUs (AMD EPYC).", "Together these used 41 vCPU-minutes."]}}